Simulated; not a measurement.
{"formula": "LiReBr6", "space_group": "C2/m", "property": "electric field gradients and quadrupole couplings", "method": {"name": "r²SCAN+rVV10", "program": "dft", "known_error": "In our tests on 74 crystals, none a known magnet or with a U, 83 quadrupole couplings lay typically 10% from the measured ones, but small ones can be far off, and in four salts with nearly degenerate d orbitals Fe's Mössbauer splittings were mostly 1.6 to 3 times too large."}, "notes": ["The gradients are for atoms at rest. Vzz is the tensor's principal value of largest size. A coupling is the size of eQVzz/h, for the isotope's tabulated quadrupole moment Q (Stone, IAEA, INDC(NDS)-0833, 2021). A site's number counts its element's sites in the structure's order. The gradients are calculated with harder PAW data than usual, which can change the gradients at elements other than Re by about a tenth.", "Spin–orbit coupling is left out, which can move the gradients at and beside Re. In our tests it moved some heavy elements' by next to nothing, and Bi's in Bi₂Se₃ by over half.", "The gradients are those of the magnetic state, whose order, uneven filling of the orbitals or slight distortion can give a site a gradient or an asymmetry that the structure's symmetry forbids. Where it makes a site's atoms differ, the largest is given. An NQR line leaves out the hyperfine field of that order, which would split it.", "The remaining notes are on the crystal's structure and ground state.", "Without a U, r²SCAN+rVV10 can turn an insulating oxide or halide with moments into a metal.", "The magnetic orders were compared without spin–orbit coupling, which is strong on Re, and can change which is lowest.", "r²SCAN+rVV10 can give a metal moments that are too large, or that the real one lacks, and can choose the wrong order."], "structure": {"cell": {"a": 6.544, "b": 11.112, "c": 6.406, "beta": 111.47}, "sites": [["Li", "2a", 0, 0, 0], ["Re", "2d", 0, 0.5, 0.5], ["Br", "4i", 0.272, 0, 0.73], ["Br", "8j", 0.237, 0.3406, 0.7446]], "relaxed_in": "r²SCAN+rVV10", "starting_structure": "a calculated one from the Alexandria database"}, "values": {"sites": {"Li": {"Vzz_1e21_V_per_m2": 0.15, "asymmetry": 0.1, "isotope": "7Li", "quadrupole_coupling_size_MHz": 0.147, "highest_NQR_line_MHz": 0.074}, "Re": {"Vzz_1e21_V_per_m2": 6.47, "asymmetry": 0.03, "Vzz_axis": "towards a neighbouring Br", "isotope": "187Re", "quadrupole_coupling_size_MHz": 304, "highest_NQR_line_MHz": 91.1}, "Br1": {"Vzz_1e21_V_per_m2": 29.4, "asymmetry": 0.28, "isotope": "79Br", "quadrupole_coupling_size_MHz": 219, "highest_NQR_line_MHz": 111}, "Br2": {"Vzz_1e21_V_per_m2": 31.1, "asymmetry": 0.13, "isotope": "79Br", "quadrupole_coupling_size_MHz": 232, "highest_NQR_line_MHz": 116}}}, "ground_state": {"method": "r²SCAN+rVV10", "program": "dft", "energy_above_hull_meV_per_atom": 39, "magnetic_order": "ferromagnetic"}, "notes_on_the_results": {"notes": ["By Löwdin's projections, Re's d orbitals hold 5.39 electrons, and dxy + dx²−y² − (dxz + dyz)/2 − dz² is +0.11, with z along the axis of Vzz. These counts move charge from anions to cations, so they compare only between sites with like neighbours, and to about 0.03 electron. A positive imbalance makes Vzz more positive, but uneven p orbitals, which aren't counted, often outweigh it.", "At Li, Br1 and Br2, a coarser mesh of k-points may change the gradient by up to a quarter, or by 0.04 × 10²¹ V/m² where it is small.", "The remaining notes are on the crystal's structure and ground state.", "Spin–orbit coupling takes the ground state's density of states at the Fermi level from 0.45 to 0.32 per eV per atom."]}, "run_times": {"this_property": ["r²SCAN+rVV10 single point with electric field gradients, 2 runs (8 atoms, spin-polarised, 800 eV cutoff): 4.9 min (864 k-points) and 24 min (13×13×13 k-mesh) on 16 vCPUs (Intel Xeon).", "r²SCAN+rVV10 single point (8 atoms, 8×8×8 k-mesh, spin-polarised): 36 s on 16 vCPUs (Intel Xeon).", "Together these used 7.7 vCPU-hours."]}}